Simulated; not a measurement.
{"formula": "Pd4Au3In4", "space_group": "Immm", "property": "Mössbauer parameters", "of": {"nucleus": "197Au"}, "method": {"name": "r²SCAN", "program": "dft", "known_error": "Those of linear gold(I) were 11 to 38% too small, and those of square-planar gold(III) up to 1.9 mm/s off, most of all where the measured one is near zero."}, "notes": ["Spin–orbit coupling is left out, which can move the gradients at and beside Au and In. In our tests it moved some heavy elements' by next to nothing, and Bi's in Bi₂Se₃ by over half."], "structure": {"cell": {"a": 3.588, "b": 4.38, "c": 25.648}, "sites": [["Pd", "4i", 0, 0, 0.0878], ["Pd", "4i", 0, 0, 0.2515], ["Au", "2b", 0, 0.5, 0.5], ["Au", "4j", 0.5, 0, 0.3382], ["In", "4i", 0, 0, 0.4321], ["In", "4j", 0.5, 0, 0.1732]], "relaxed_in": "r²SCAN", "starting_structure": "a calculated one from the Alexandria database"}, "values": {"sites": {"Au1": {"isomer_shift_mm_per_s": null, "quadrupole_splitting_mm_per_s": -2.07, "Vzz_1e21_V_per_m2": -19.4, "asymmetry": 0.17, "Vzz_axis": "along c"}, "Au2": {"isomer_shift_mm_per_s": null, "quadrupole_splitting_mm_per_s": 1.64, "Vzz_1e21_V_per_m2": 14.0, "asymmetry": 0.79, "Vzz_axis": "along a"}}}, "ground_state": {"method": "r²SCAN", "program": "dft", "energy_above_hull_meV_per_atom": 48, "magnetic_order": "none"}, "notes_on_the_results": {"notes": ["The parameters are for atoms at rest. Velocities are for the γ ray of 77.3 keV. The splitting has the sign of eQVzz, for the ground level's tabulated quadrupole moment Q of +547 mb (Stone, IAEA, INDC(NDS)-0833, 2021). A site's number counts its element's sites in the structure's order.", "At Au1 the isomer shift comes out as +1.99 mm/s.", "At Au2 the isomer shift comes out as +1.94 mm/s.", "By Löwdin's projections in the DFT code, Au1's d orbitals hold 9.69 electrons, and dxy + dx²−y² − (dxz + dyz)/2 − dz² is +0.05, with z along the axis of Vzz; Au2's d orbitals hold 9.68 electrons, and dxy + dx²−y² − (dxz + dyz)/2 − dz² is 0.00, with z along the axis of Vzz. These counts move charge from anions to cations, so they compare only between sites with like neighbours, and to about 0.03 electron. A positive imbalance makes Vzz more positive, but uneven p orbitals, which aren't counted, often outweigh it.", "The isomer shift is against a source in Pt, from the density at the nucleus by a straight line that is fitted to the measured shifts of 12 sites. It misses those by nearly a fifth of their range, so the shift isn't given as a value."]}, "run_times": {"this_property": ["r²SCAN single point with electric field gradients (11 atoms, 960 k-points): 2.0 min on 4 vCPUs (Intel Xeon).", "r²SCAN single point with electric field gradients on a coarser k-mesh as a check (11 atoms, 480 k-points): 39 s on 4 vCPUs (Intel Xeon).", "r²SCAN single point (11 atoms, 480 k-points): 71 s on 4 vCPUs (Intel Xeon).", "Together these used 15 vCPU-minutes."]}}